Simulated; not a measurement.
{"series": "Capture at the (-1/-2) level of Be_Ga in zinc-blende GaAs, alone and with a neighbouring defect", "what_changes": "the neighbour", "about": "These values are gathered from the members' own records, and the series may have further members that aren't given here. A pair of members is compared in the methods that have both. The methods disagree on it if two put it in opposite orders, each by more than any stated margin, and it's otherwise too close to tell if one is within that margin. Signs are counted likewise. A percentage is null where the mean size is within the margin. Agreement between methods doesn't show that they're right.", "quantities": [{"quantity": "the level above the valence band, in eV", "methods_and_checks": ["DFT, in supercells of 120 to 224 sites, with the screened hybrid HSE06, r²SCAN with 1/ε∞ of exact exchange (DD-r²SCAN), the middle-range hybrid HISS and plain r²SCAN. Each has its own band edges and its own curves, along the line between the two charges' minima. A small v is a vacancy. HSE06's levels passed their lab check, missing 55 measured ones, mostly in Si, Ge and GaN, by 0.13 eV on average (10% of the gap), while HISS's and r²SCAN's failed it. HSE06's differences within a host missed by 0.14 eV, nearly their own mean size, its only three in oxides were about 0.4 eV too shallow, and no gate oxide or silicon nitride was checked."], "members": [{"member": "Be_Ga–v_As", "note": "-1 is never the stable charge. Its own record has further notes.", "HSE06": 1.09, "DD-r²SCAN": 1.1, "HISS": 1.34, "r²SCAN": 0.86}, {"member": "Be_Ga–v_Ga", "note": "Its own record has further notes.", "HSE06": 0.36}, {"member": "Be_Ga–O_As", "note": "-1 is never the stable charge. Its own record has further notes.", "HSE06": 0.99, "DD-r²SCAN": 1.0, "HISS": 1.25}, {"member": "Be_Ga–Si_As", "note": "Its own record has further notes.", "DD-r²SCAN": 0.47, "HISS": 0.61, "r²SCAN": 0.31}, {"member": "Be_Ga–Cu_Ga", "note": "Its own record has further notes.", "HSE06": 0.39, "DD-r²SCAN": 0.45}, {"member": "Be_Ga–Ga_As", "note": "Its own record has further notes.", "HSE06": 1.2, "DD-r²SCAN": 1.14, "HISS": 1.45, "r²SCAN": 0.91}]}, {"quantity": "the mean of the two charges' relaxation energies, in eV", "methods_and_checks": ["DFT, in supercells of 120 to 224 sites, with the screened hybrid HSE06, r²SCAN with 1/ε∞ of exact exchange (DD-r²SCAN), the middle-range hybrid HISS and plain r²SCAN. Each has its own band edges and its own curves, along the line between the two charges' minima. A small v is a vacancy. These missed their lab check: 20 in HSE06, mostly in GaN, were too large by 0.17 eV on average (53% of their mean), as an offset and not a factor, though changes within a host were good to 28%."], "members": [{"member": "Be_Ga–v_As", "note": "-1 is never the stable charge. Its own record has further notes."}, {"member": "Be_Ga–v_Ga", "note": "Its own record has further notes. DD-r²SCAN's and r²SCAN's rest on an extended curve."}, {"member": "Be_Ga–O_As", "note": "-1 is never the stable charge. Its own record has further notes. HSE06's, DD-r²SCAN's, HISS's and r²SCAN's rest on an extended curve."}, {"member": "Be_Ga–Si_As", "note": "Its own record has further notes. HSE06's, DD-r²SCAN's, HISS's and r²SCAN's rest on an extended curve."}, {"member": "Be_Ga–Cu_Ga", "note": "Its own record has further notes."}, {"member": "Be_Ga–Ga_As", "note": "Its own record has further notes."}]}, {"quantity": "the classical barrier to capturing an electron, in eV, where the level is in the gap and the curves give one under 2.5", "methods_and_checks": ["DFT, in supercells of 120 to 224 sites, with the screened hybrid HSE06, r²SCAN with 1/ε∞ of exact exchange (DD-r²SCAN), the middle-range hybrid HISS and plain r²SCAN. Each has its own band edges and its own curves, along the line between the two charges' minima. A small v is a vacancy. These missed their lab check: half of 16 in HSE06 were 0.12 to 2.3 eV where the measured activation energy is under 0.09, so a high one doesn't show that the real capture is slow."], "members": [{"member": "Be_Ga–v_As", "note": "-1 is never the stable charge. Its own record has further notes.", "DD-r²SCAN": 0.06, "r²SCAN": 0.09}, {"member": "Be_Ga–v_Ga", "note": "Its own record has further notes. HSE06's, DD-r²SCAN's and r²SCAN's rest on an extended curve."}, {"member": "Be_Ga–O_As", "note": "-1 is never the stable charge. Its own record has further notes."}, {"member": "Be_Ga–Si_As", "note": "Its own record has further notes."}, {"member": "Be_Ga–Cu_Ga", "note": "Its own record has further notes. HSE06's, DD-r²SCAN's and r²SCAN's rest on an extended curve."}, {"member": "Be_Ga–Ga_As", "note": "Its own record has further notes.", "HISS": 0.06}]}, {"quantity": "the classical barrier to capturing a hole, in eV, where the level is in the gap and the curves give one under 2.5", "methods_and_checks": ["DFT, in supercells of 120 to 224 sites, with the screened hybrid HSE06, r²SCAN with 1/ε∞ of exact exchange (DD-r²SCAN), the middle-range hybrid HISS and plain r²SCAN. Each has its own band edges and its own curves, along the line between the two charges' minima. A small v is a vacancy. These missed their lab check: half of 16 in HSE06 were 0.12 to 2.3 eV where the measured activation energy is under 0.09, so a high one doesn't show that the real capture is slow."], "members": [{"member": "Be_Ga–v_As", "note": "-1 is never the stable charge. Its own record has further notes. HSE06's rests on an extended curve."}, {"member": "Be_Ga–v_Ga", "note": "Its own record has further notes. HSE06's, DD-r²SCAN's and r²SCAN's rest on an extended curve.", "r²SCAN": 0.02}, {"member": "Be_Ga–O_As", "note": "-1 is never the stable charge. Its own record has further notes. HSE06's, HISS's and r²SCAN's rest on an extended curve.", "HSE06": 0.04, "r²SCAN": 0.0}, {"member": "Be_Ga–Si_As", "note": "Its own record has further notes. HSE06's, DD-r²SCAN's, HISS's and r²SCAN's rest on an extended curve."}, {"member": "Be_Ga–Cu_Ga", "note": "Its own record has further notes. HSE06's, DD-r²SCAN's, HISS's and r²SCAN's rest on an extended curve."}, {"member": "Be_Ga–Ga_As", "note": "Its own record has further notes. HSE06's is not found, as the level stops moving."}]}]}